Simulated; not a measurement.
{"reaction": "Mo(CO)5(PF3) → Mo(CO)4(PF3) + CO", "what": "Loss of CO from pentacarbonyl(trifluorophosphine)molybdenum as a neutral molecule, in the gas", "ligands": {"CO": "carbonyl", "PF3": "trifluorophosphine"}, "about": "Each species is calculated as one uncharged molecule in vacuum, in its lowest form found, whatever its form in a real solid, liquid or vapour. Molecules are chosen to fill series, and some have never been made.", "series": ["Loss of CO from M(CO)5(PF3) as a neutral molecule, in the gas", "Loss of CO from Mo(CO)5Z (Z neutral) as a neutral molecule, in the gas"], "method": {"program": "The DFT code, in Gaussian basis sets, with all electrons and scalar relativity (X2C).", "structures": "Shapes, conformers and spins were searched with the learned potential OrbMol-v2. The lowest few of each spin were then relaxed in PBE0-D3(BJ), which also gave the harmonic vibrations. That used x2c-TZVPPall on C and H, and the energies' basis on other atoms.", "energies": "Single points on those structures, each with a search for lower electronic states, in x2c-TZVPPall (quadruple zeta from K on) with added diffuse functions, and with no counterpoise correction. Open shells are unrestricted, and so is a singlet where that lowers it. Each species has the spin that is lowest in ωB97M-V, which is the main method. ωB97M(2) is a double hybrid. Its second-order term can fail badly for a partly filled d shell, above all in the first row.", "CCSD(T)": "On restricted Hartree–Fock orbitals, in x2c-TZVPPall, plus MP2's change on going to x2c-QZVPPall with added diffuse functions. Hf to Hg instead have cc-pwCVTZ-PP and cc-pwCVQZ-PP, with core potentials. The valence is correlated, with any shells just under it, and the rest is frozen. It isn't extrapolated to a complete basis.", "thermal_terms": "An ideal gas at 1 bar, of rigid rotors with PBE0-D3(BJ)'s unscaled harmonic vibrations. The entropy of modes under about 100 cm⁻¹ is damped by Grimme's formula. Only one conformer counts, so entropies and free energies of floppy molecules are rough. All the methods share these terms, and the spin–orbit shift.", "charges_and_bond_orders": "Intrinsic charges and spin populations come from the DFT code's own form of intrinsic atomic orbitals, and bond orders are Wiberg–Mayer indices in similar orbitals.", "spin_orbit_coupling": "Its shift is that of self-consistent two-component PBE0, in a triple-zeta basis with spin–orbit core potentials on heavy atoms. A light degenerate radical has its first-order lowering instead, and a free F, Cl or Br atom has its hydride's shift plus that lowering (an atom's from the DFT code's built-in PBE atom)."}, "check_against_measurements": "On 25 measured binding enthalpies of neutral ligands (mostly CO on transition metals, and amines and ethers on group 13), ωB97M-V is off by a mean of 13 kJ/mol (12%), and misses the marks that were set beforehand. Its changes between like molecules are 52% off, and 23 of the 27 clear ones have the right sign. The other methods' mean errors are PBE0-D3(BJ) 14% (a miss), r²SCAN-D4 17% (a miss), ωB97M(2) 27% (a miss), CCSD(T) 9.9% on 18. CCSD(T)'s leaves out 2 cases with a free Cu atom or opposed spins, withheld by a rule made after this check showed that such values can be far off.", "check_of_the_search": "Of 139 random reactions that were searched again, with 2.5 times the effort and other random starts, 0 of 263 species and 2 of 32 saddles came out over 4 kJ/mol lower. The largest fall in a barrier was 41 kJ/mol (13%). The reaction enthalpies moved by a mean of 0.1 kJ/mol (0.04%). That leaves out 1 whose repeat hadn't ended.", "products_less_reactants": {"enthalpy_at_298_K_kJ_per_mol": {"ωB97M-V": 158.3, "PBE0-D3(BJ)": 174.4, "r²SCAN-D4": 174.7, "ωB97M(2)": 170.5, "CCSD(T)": 163.0}, "agreement": "The 5 values agree on its sign. They span 16 kJ/mol, or 10% of ωB97M-V's.", "its_parts_kJ_per_mol": {"ωB97M-V electronic energy": 164.6, "spin–orbit shift": -0.1, "PBE0-D3(BJ) zero-point energy": -8.2, "heating to 298 K": 2.1}, "PBE0-D3(BJ)_entropy_at_298_K_J_per_mol_K": 159, "ωB97M-V_Gibbs_energy_at_1_bar_kJ_per_mol": {"298 K": 111, "500 K": 77, "700 K": 44}, "D3(BJ)_dispersion's_part_of_PBE0's_value_kJ_per_mol": 11.2}, "the_broken_bond_in_PBE0-D3(BJ)": {"ligand": "CO", "distances_Å": {"Mo–C": 2.049}, "bond_order": 0.8, "relaxed_force_constant_N_per_m": 207, "ligand's_intrinsic_charge_e": -0.04, "ligand's_Bader_charge_e": -0.22, "electronic_energy_to_part_the_unrelaxed_fragments_kJ_per_mol": 195, "their_relaxation_afterwards_kJ_per_mol": {"the rest": -14, "the ligand": -1}}, "ceilings_on_the_rate": {"method": "A rough ceiling, as no path was searched: the equilibrium constant, times the rate at which the two products would rejoin if every collision of hard spheres 5 Å across did so, and at most kT/h. A barrier to rejoining, a change of spin or the need to line up makes the real rate lower, perhaps by powers of ten. It's the forward rate alone, in the high-pressure limit, so a small molecule at a reactor's pressure can be far slower, and a surface far faster. The rates aren't checked against measurements, and an error of 10 kJ/mol changes one 8-fold at 300 °C. The methods share their entropies, whose error can be tenfold too, and isn't in the spread.", "200 °C": {"log10_of_the_rate_per_s": {"ωB97M-V": 0.9, "PBE0-D3(BJ)": -0.9, "r²SCAN-D4": -0.9, "ωB97M(2)": -0.5, "CCSD(T)": 0.4}, "spread_across_methods_in_powers_of_ten": 1.8, "in_ωB97M-V": {"set_by": "the products' parting", "ΔH_kJ_per_mol": 157, "log10_of_the_prefactor_of_exp(−ΔH/RT)_per_s": 18.2}}, "300 °C": {"log10_of_the_rate_per_s": {"ωB97M-V": 3.9, "PBE0-D3(BJ)": 2.4, "r²SCAN-D4": 2.4, "ωB97M(2)": 2.8, "CCSD(T)": 3.5}, "spread_across_methods_in_powers_of_ten": 1.5, "in_ωB97M-V": {"set_by": "the products' parting", "ΔH_kJ_per_mol": 156, "log10_of_the_prefactor_of_exp(−ΔH/RT)_per_s": 18.1}}, "400 °C": {"log10_of_the_rate_per_s": {"ωB97M-V": 6.1, "PBE0-D3(BJ)": 4.8, "r²SCAN-D4": 4.8, "ωB97M(2)": 5.1, "CCSD(T)": 5.7}, "spread_across_methods_in_powers_of_ten": 1.3, "in_ωB97M-V": {"set_by": "the products' parting", "ΔH_kJ_per_mol": 155, "log10_of_the_prefactor_of_exp(−ΔH/RT)_per_s": 18.1}}}, "species": [{"species": "Mo(CO)5(PF3)", "name": "pentacarbonyl(trifluorophosphine)molybdenum", "formula": "C5F3MoO5P", "spin": "singlet", "spins_tried": ["singlet", "triplet", "quintet"], "starts_relaxed": {"by the learned potential": 28, "by DFT, until clearly higher": 3}, "in_PBE0-D3(BJ)": {"bonds_to_the_centre": [{"ligand": "CO", "count": 5, "distances_Å": {"Mo–C": 2.046}, "bond_order": 0.81, "relaxed_force_constant_N_per_m": 211, "ligand's_intrinsic_charge_e": -0.05}, {"ligand": "PF3", "count": 1, "distances_Å": {"Mo–P": 2.369}, "bond_order": 0.64, "relaxed_force_constant_N_per_m": 164, "ligand's_intrinsic_charge_e": 0.14}], "angles_degrees": {"C–Mo–C": [90, 180], "C–Mo–P": [89, 90, 91, 179]}, "centre's_charge_e": {"intrinsic": 0.07, "Bader": 1.22}, "dipole_moment_D": 0.16, "highest_filled_level_eV": -7.32, "orbital_gap_eV": 5.43, "zero_point_energy_kJ_per_mol": 137.2, "entropy_at_298_K_J_per_mol_K": 546, "strongest_harmonic_infrared_bands_[cm⁻¹,km/mol]": [[606, 191], [882, 548], [891, 247], [2094, 4018], [2111, 834]], "atoms_Å": "Mo 0.000 0.000 0.000; C 1.518 1.343 0.278; O 2.363 2.087 0.435; C 0.864 -1.255 1.352; O 1.348 -1.954 2.106; C -1.519 -1.348 -0.275; O -2.361 -2.095 -0.427; C 1.063 -0.892 -1.505; O 1.654 -1.390 -2.338; C -1.064 0.888 1.508; O -1.653 1.379 2.346; F -1.482 2.876 -1.099; P -0.978 1.477 -1.573; F -0.126 1.959 -2.789; F -2.253 1.048 -2.363"}}, {"species": "Mo(CO)4(PF3)", "name": "tetracarbonyl(trifluorophosphine)molybdenum", "formula": "C4F3MoO4P", "spin": "singlet", "spins_tried": ["singlet", "triplet", "quintet"], "starts_relaxed": {"by the learned potential": 42, "by DFT, until clearly higher": 9}, "in_PBE0-D3(BJ)": {"bonds_to_the_centre": [{"ligand": "CO", "count": 1, "distances_Å": {"Mo–C": 2.033}, "bond_order": 0.84, "relaxed_force_constant_N_per_m": 206, "ligand's_intrinsic_charge_e": -0.04}, {"ligand": "CO", "count": 2, "distances_Å": {"Mo–C": 2.043}, "bond_order": 0.83, "relaxed_force_constant_N_per_m": 201, "ligand's_intrinsic_charge_e": -0.06}, {"ligand": "CO", "count": 1, "distances_Å": {"Mo–C": 1.923}, "bond_order": 1.26, "relaxed_force_constant_N_per_m": 335, "ligand's_intrinsic_charge_e": -0.06}, {"ligand": "PF3", "count": 1, "distances_Å": {"Mo–P": 2.363}, "bond_order": 0.67, "relaxed_force_constant_N_per_m": 157, "ligand's_intrinsic_charge_e": 0.12}], "angles_degrees": {"C–Mo–C": [88, 89, 90, 178], "C–Mo–P": [87, 90, 175]}, "centre's_charge_e": {"intrinsic": 0.1, "Bader": 1.15}, "dipole_moment_D": 2.64, "highest_filled_level_eV": -7.09, "orbital_gap_eV": 3.81, "zero_point_energy_kJ_per_mol": 115.6, "entropy_at_298_K_J_per_mol_K": 508, "strongest_harmonic_infrared_bands_[cm⁻¹,km/mol]": [[872, 446], [890, 413], [2040, 951], [2080, 2187], [2100, 788]], "atoms_Å": "Mo 0.000 0.000 0.000; C -0.102 2.030 0.050; O -0.241 3.158 0.089; C 0.276 -0.037 2.024; O 0.364 -0.059 3.158; C -1.899 -0.033 0.299; O -3.033 -0.042 0.477; C -0.361 0.027 -2.011; O -0.627 0.039 -3.117; F 1.210 -3.228 -0.242; P -0.077 -2.361 -0.025; F -0.619 -3.099 1.238; F -0.984 -3.061 -1.084"}}, {"species": "CO", "name": "carbon monoxide", "formula": "CO", "smiles": "[C-]#[O+]", "spin": "singlet"}], "run_times": ["search over shapes, conformers and spins, with the learned potential OrbMol-v2, 3 runs (2 to 15 atoms): 11 to 109 s each on 4 vCPUs (AMD EPYC, Intel Xeon).", "PBE0-D3(BJ) relaxations and vibrations, in the DFT code, 2 runs (13 to 15 atoms): 1,496 to 2,089 s each on 8 vCPUs (AMD EPYC).", "single points in four functionals, with PBE0's charges and bond orders, in the DFT code, 2 runs (13 to 15 atoms): 272 to 277 s each on 8 vCPUs (AMD EPYC).", "PBE0-D3(BJ) relaxations and vibrations, in the DFT code (2 atoms): 6 s on 4 vCPUs (AMD EPYC).", "single points in four functionals, with PBE0's charges and bond orders, in the DFT code (2 atoms): 9 s on 4 vCPUs (AMD EPYC).", "PBE0 single points without and with spin–orbit coupling, in the DFT code, 2 runs (13 to 15 atoms): 13 to 20 s each on 8 vCPUs (AMD EPYC).", "CCSD(T) in a triple-zeta basis, and MP2 in a quadruple-zeta one, in the DFT code, 2 runs (13 to 15 atoms): 29 to 37 s each on one H200.", "PBE0 single points without and with spin–orbit coupling, in the DFT code (2 atoms): 3 s on 4 vCPUs (AMD EPYC).", "CCSD(T) in a triple-zeta basis, and MP2 in a quadruple-zeta one, in the DFT code (2 atoms): 3 s on 4 vCPUs (AMD EPYC).", "PBE0-D3(BJ) single points of the two unrelaxed fragments, in the DFT code (13 atoms): 21 s on 8 vCPUs (AMD EPYC)."]}